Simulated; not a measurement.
{"film": "Mo", "face": "Mo(110)", "precursor": "Mo(N(CH3)2)4", "co_reactants": ["NH3"], "about": "A calculated cycle of thermal atomic layer deposition (ALD), in growth on one face of the film itself, so it says nothing of nucleation on another material. Its values are calculated, and use a measurement only where they say so. The precursor and the process may never have been tried, and volatility wasn't calculated. * marks an adsorbed species, (g) a gas and (s) a solid. Formulas show which atoms are joined, and no multiple bonds.", "caveat": "In rev-vdW-DF2's tests of this slab with Cl, CO and an adatom, a finer k-mesh than the energies' moved an energy of adsorption by up to 0.03 eV (1.5%), a wider cell (where the site was the same) by 0.02 eV (0.8%), and more held layers by 0.02 eV (0.9%), where the percentages are of those energies' mean size.", "series": ["Thermal ALD on Mo(110) with NH3, in which the metal's precursor changes", "Thermal ALD on Mo(110) from Mo(N(CH3)2)4, in which the co-reactant changes", "Thermal ALD from Mo(N(CH3)2)4 and NH3, in which the film or its face changes"], "conditions": "Mo(N(CH3)2)4 at 10 Pa for 2 s, then NH3 at 100 Pa for 10 s, each followed by 5 s in vacuum.", "method": {"slab": "The slab was cut from the crystal at rev-vdW-DF2's lattice (a = 3.149 Å), and is 6.7 Å thick, with its lowest 50% of atoms held.", "dft": "Plane-wave PAW DFT in our DFT code. Each adsorbed fragment and each step was calculated alone on a slab about 11 to 14 Å wide. Learned potentials proposed poses and paths, and rev-vdW-DF2 gave the structures and the adsorbates' harmonic vibrations. r²SCAN+rVV10, optB88-vdW and RPBE are single points on those. optB88-vdW is close kin to rev-vdW-DF2, so their agreement shows little. RPBE has no dispersion, and can leave a molecule unbound on those structures, which acts as a false barrier to its landing, so its kinetics means little for bulky precursors.", "network": "The steps were listed by rule: the loss of each ligand, the scissions of small fragments, chosen transfers of H and of ligands, and the ways to volatile products. A step outside that list may be faster. A metal complex or silane that any of our cycles doses is taken only in the pose in which it lands, even where a step makes it on the face. Some have a form that is lower by 0.2 to about 2 eV, so such a step can be far too slow. A larger ligand breaks down only by the one or two routes that a rough search with the learned potential PET-MAD found easiest, and takes H in one order. That choice matters: for one Ru precursor, adding other cycles' carbon fragments cut the growth 7 to 600 times, and the precursor's own deposition thousands of times.", "rates": "Harmonic transition-state theory, on the adsorbates' own modes less a saddle's lowest, with those under 50 cm⁻¹ raised to that, and ideal gases with their full entropy. There's no tunnelling, and equivalent paths count once. Diffusion and a molecule's landing in its adsorbed state are assumed to have no barrier. An atom joins or leaves a solid, with no barrier, as a bare adatom. On a flat face a lone one usually lies well above the solid, so the last ligand may leave more easily at a real step or island. A metal atom can also do so with one of the face's O, as at a kink, and in a further run with one halogen. Either can give etching, which may or may not be real. Where DFT's layers of a compound film's own elements, or of Al or Zn, gather into islands, atoms also pass straight between those and the solids, which can speed etching as well as growth, though a step's values are a lone adatom's. Other atoms first have to leave theirs.", "simulation": "Our own mean-field rate equations, with 15 sites a nm² and nothing fitted to measurements, ran from the clean face for up to 100 cycles. Residues can go on building up for thousands, so even a growth that isn't marked as still changing may later fall, or stop. By-products never return, one with a metal, Si or B but no C or H leaves no faster than its vapour pressure in that functional allows (where it isn't also a reactant, and the calculated solids and 100 Pa of O2 can make it up; RPBE's is often many powers of ten above the others', and can give false etching), and the face keeps its structure. In a cycle, residues stay on top and block the face, and a solid that their chemical potentials favour is only noted. The precursor was also run by itself, on the steps that all its cycles on this face share, and once more with its metal's carbides, nitrides, oxides and phosphides free to grow and one atomic layer of the film within reach. Any carbon of its own can also become graphite, with no barrier, in a third such run, and in no other. In those three its own O, and its N except on a nitride, are crowded as its other fragments are. No other solid has a surface of its own, so the model can miss the growth of an oxide that ends a real window. The cycles ended sooner only where they repeated exactly, or were very slow to integrate. Any others are marked as still changing if their deposit varied by over 5% plus 0.005 atoms a nm² in the last 30, unless they swing. A swing's mean can depend on the time steps. Bare foreign adatoms that are under 1e-20 a site name no solid, unless the face also holds islands of them, or bare carbon chains.", "crowding": "A fragment's binding weakens as in DFT's layers of it, or of one with the same two or more atoms other than H, and steeply beyond the densest, which a small cell can make too sharp for a large ligand. Any other, and NH3, is raised by the layer's spreading pressure times its van der Waals footprint, and if it's volatile by at most its binding. Any attraction in DFT's layers is left out, unless single atoms gather into islands. A gas with a calculated vapour pressure counts as volatile above 1e-4 Pa, a sharp switch that can itself start or stop the growth. Only this cycle's own layers lend their curves, so another cycle on this face may crowd the same fragment differently. A molecule that may lie on top of the layer takes almost no room, so one that evaporates slowly can pile up past a layer. A metal complex's saddle is raised as its reactants are, and any other by the mean of its two sides. There are no hydrogen bonds between unlike species, so NH3 and H2O are hindered too much. In 5678 of our rev-vdW-DF2 calculations of a fragment or a saddle in a layer of another, made after this rule was chosen, the mean rise was 0.52 eV, and 0.80 eV by this rule, whose mean error was 0.50 eV (77% of the rises' mean size). 40% of those layers were of O, CO, Cl or F, and 75% on pure metals. A full layer can jam, since a step's products need their whole size in it, which can give a false lack of growth. Growth can be very sensitive to those sizes: making one residue 7% smaller cut one cycle's a hundredfold, and giving fragments that differ only in H their own sizes, in place of one, moved some onsets by over 200 K, in several functionals alike. The model also assumes that H crowds only H, that bare metal atoms crowd only each other, that a co-reactant's own O, N, halogen, Si, B, Al or Zn species crowd only each other (but for O beside a halide or oxide precursor), and that all the rest crowd each other. In DFT's layers those groups do crowd each other. The assumption stands in for a real layer's defects and for reactions on top of it, so the groups' amounts can add up to more than a real face holds. One further run has a single group. Where a layer was calculated in two cells, and its lone fragment binds more strongly in the wider one than in the narrower, that gain is left out, as is any smaller repulsion."}, "checks_against_measurements": ["This model missed our pass mark against published processes (70% of each outcome right, and temperatures within 50 K, better than guessing their median and 75% in order). So did an earlier version, whose cases guided its changes. It ran at its own doses, on flat faces, and is fitted to no case, but wasn't built blind to any. Growth counted, self-limited or not, at any temperature that the paper tried, unless one foreign solid stayed favoured. The figures are rev-vdW-DF2's. Its new cases are too few for a pass. Of 6 processes that grew the metal, it grew it in 3, but all of those are just old cases with one more dose. In 6 that grew an oxide or a nitride, it grew no metal, but nothing else either. For 7 precursors, its temperatures of decomposition were a mean 219 K from the published ones (42% of the absolute temperature; +162 K with its sign), or 120 K (23%; +40 K) if their carbon can become graphite, against 85 K for guessing their median. Many of the published ones are only upper bounds, and one is disputed. On the old cases, which are no test of the changes, it grew the metal in 19 of the 24 that did (RPBE in 4, and rev-vdW-DF2 in 2 if every adsorbate crowds every other), and wrongly in 3 of the 11 that didn't. It was off by 78 K (16%; +58 K) in 18 lowest reported temperatures of growth, against 47 K for guessing, and by 267 K (50%; +255 K) in 8 of decomposition, or 126 K (24%; +37 K) with graphite, against 86 K. Temperatures outside 50 to 650 °C count as those ends, and without graphite 9 of the 15 precursors didn't decompose below 650 °C. Most of the processes that grew the metal burn the ligands of Ru, Rh or Ir, and none confirms the model's growth from a chloride, or of a silicide or an aluminide.", "Against the tabulated enthalpies of 26 whole reactions of 12 precursors (halides, carbonyls and RuO₄), for each molecule of precursor, the mean absolute error was 1.57 eV (47% of the mean size) in rev-vdW-DF2, 1.59 (47%) in r²SCAN+rVV10, 1.94 (57%) in optB88-vdW and 1.76 (52%) in RPBE. Every one was too far uphill in every method, so the methods' spread doesn't show this error. VASP repeated three of them in all but RPBE, and was a further 0.05 to 0.36 eV uphill (2% to 13% of the error). In rev-vdW-DF2, 93 differences between them of over 0.3 eV (5.1 on average) were 15% off, and 95% had the right sign. So rev-vdW-DF2 missed our pass mark (0.5 eV and 15%). For 3 that burn two precursors' ligands, the mean absolute error was 5.53 eV (8.9% of the mean size) in rev-vdW-DF2, 4.46 (7.1%) in r²SCAN+rVV10, 5.67 (9.1%) in optB88-vdW and 4.88 (7.8%) in RPBE. So rev-vdW-DF2 missed our pass mark (the same).", "Against 15 barriers of small molecules on Ru, Rh, Ir and NiAl, derived from measurements (three are those of functionals that match molecular beams, one of them RPBE), the mean absolute error was 0.41 eV (46% of the mean size) in rev-vdW-DF2, 0.50 (55%) in r²SCAN+rVV10, 0.35 (39%) in optB88-vdW and 0.16 (18%) in RPBE. On average rev-vdW-DF2 put the 7 from the gas 0.56 eV (77%) too low, the 5 splittings on the surface 0.29 eV (31%) too low and the 3 recombinations 0.28 eV (22%) too high. In rev-vdW-DF2, 29 differences between them of over 0.2 eV (0.87 on average) were 58% off, and 86% had the right sign. So rev-vdW-DF2 missed our pass mark (0.2 eV and 25%, with differences under 50% off and 85% right in sign). RPBE met it. Trends between faces are barely tested. No measured case had a halogen, a precursor or a large ligand, or was on Mo or a silicide.", "Against 9 binding energies of H, O and small molecules on Ru, Rh and Ir, derived from measurements, the mean absolute error was 0.33 eV (29% of the mean size) in rev-vdW-DF2, 0.49 (43%) in r²SCAN+rVV10, 0.33 (29%) in optB88-vdW and 0.29 (25%) in RPBE. In rev-vdW-DF2, all of them were too strong. RPBE's error is mostly that of NH₃ and two alkanes, which it binds too weakly or not at all. In rev-vdW-DF2, 7 differences between them of over 0.2 eV (0.61 on average) were 25% off, and 100% had the right sign. So rev-vdW-DF2 missed our pass mark (0.2 eV and 25%, with differences under 50% off and 85% right in sign). Trends between faces are barely tested. No measured case had a halogen, a precursor or a large ligand, or was on Mo or a compound."], "this_network": {"fragments": 51, "steps": {"with a saddle": 89, "with an estimated top": 3}, "layers": 12}, "how_steps_are_given": "Each functional's list is the reaction energy and the barrier (electronic, in eV), and log10 of the rate constant per second at 200, 300 and 400 °C. All are for the bare face, and count from reactants that lie apart, so crowding changes them. A rate is the constant times each reactant's coverage, and a landing's is for one site at its dose's pressure. The bonds and the prefactor are rev-vdW-DF2's, and the prefactor goes with the electronic barrier at 300 °C. The lists of fastest steps rank only scissions, chosen transfers and desorption, and not additions or most other reverse steps, which may be faster.", "cycle": {"simulation": "rev-vdW-DF2's at 400 °C", "outcome": "no growth of Mo, with solid MoC favoured", "route": "A closed route for one unit of film, which doesn't run at any useful rate. It's pieced together from the commonest steps in any of that simulation's cycles, with a preference for taking up a co-reactant and for ordinary by-products.", "net": {"reaction": "Mo(N(CH3)2)4(g) + 8/3 NH3(g) → Mo(s) + 10/3 N2(g) + 8 CH4(g)", "electronic energy, and free energy at 200, 300 and 400 °C with each gas at 1 bar, in eV": {"rev-vdW-DF2": [-3.58, -9.31, -10.35, -11.38], "r²SCAN+rVV10": [-3.61, -9.33, -10.37, -11.4], "optB88-vdW": [-3.68, -9.4, -10.44, -11.47], "RPBE": [-5.57, -11.29, -12.33, -13.36]}, "agreement": "The functionals agree on the sign at 300 °C, where they differ by up to 1.98 eV, or 18% of its mean size.", "by_other_methods": {"about": "Enthalpy at 298 K, partly from measurement. The gases and the solid's free atoms are in each method, in Gaussians, with rev-vdW-DF2's vibrations. The atoms condense by their elements' measured enthalpies of sublimation (CRC Handbook, 2000), and a compound forms from its elements in rev-vdW-DF2. It has no spin–orbit coupling, whose lowering of a heavy atom would put deposition further downhill. No rate or simulation uses it. Against the tabulated enthalpies of 12 reductions of gaseous halides and oxides by H₂, the mean absolute error was 0.46 eV (20% of the mean size) in ωB97M-V, 0.55 (23%) in ωB97M(2) and 0.35 (15%) in CCSD(T). So ωB97M-V missed our pass mark (0.5 eV and 15%). On the 26 reactions by which the slabs' methods were checked, the mean absolute error was 0.72 eV (21% of the mean size) in ωB97M-V, 0.85 (25%) in ωB97M(2) and 0.32 (9.4%) in CCSD(T). On the 3 that burn ligands, the mean absolute error was 1.68 eV (2.7% of the mean size) in ωB97M-V, 1.68 (2.7%) in ωB97M(2) and 0.32 (2.1%) in CCSD(T) (on the 1 that gave a value). No scored case had Rh or Ir.", "enthalpy_at_25_°C_eV": {"CCSD(T)": -6.27, "ωB97M-V": -6.03, "ωB97M(2)": -6.09}}}, "doses": [{"dose": "Mo(N(CH3)2)4", "sum": "Mo(N(CH3)2)4(g) + 8 H* → Mo(s) + 8 CH4(g) + 4 N*", "steps": [{"step": "Mo(N(CH3)2)4(g) → Mo(N(CH3)2)4*", "rev-vdW-DF2": [-4.01, 0.0, 3.7, 3.6, 3.6], "r²SCAN+rVV10": [-4.4, 0.0, 3.7, 3.6, 3.6], "optB88-vdW": [-3.98, 0.0, 3.7, 3.6, 3.6], "RPBE": [-0.48, 0.0, -0.5, -1.3, -1.8]}, {"step": "Mo(N(CH3)2)4* → Mo(N(CH3)2)3* + N(CH3)2*", "rev-vdW-DF2": [-1.55, 0.05, 12.4, 12.5, 12.6], "r²SCAN+rVV10": [-1.57, 0.05, 12.4, 12.5, 12.5], "optB88-vdW": [-1.57, 0.04, 12.5, 12.6, 12.6], "RPBE": [-2.1, 0.0, 13.0, 13.1, 13.1], "bonds_at_the_saddle": "Mo–N 2.77 Å", "log10_prefactor": 12.9}, {"step": "Mo(N(CH3)2)3* → Mo(N(CH3)2)2* + N(CH3)2*", "rev-vdW-DF2": [-0.82, 0.54, 7.4, 8.4, 9.0], "r²SCAN+rVV10": [-0.87, 0.54, 7.3, 8.3, 9.0], "optB88-vdW": [-0.78, 0.54, 7.3, 8.3, 9.0], "RPBE": [-0.64, 0.5, 7.8, 8.7, 9.3], "bonds_at_the_saddle": "Mo–N 2.90 Å", "log10_prefactor": 13.1}, {"step": "Mo(N(CH3)2)2* → Mo(CH3NCH2)(N(CH3)2)* + H*", "rev-vdW-DF2": [-0.77, 0.82, 5.5, 6.7, 7.5], "r²SCAN+rVV10": [-0.88, 0.84, 5.3, 6.5, 7.4], "optB88-vdW": [-0.64, 0.95, 4.1, 5.6, 6.6], "RPBE": [-0.55, 1.03, 3.3, 4.9, 6.0], "bonds_at_the_saddle": "C–H 1.37 Å", "log10_prefactor": 13.9}, {"step": "Mo(CH3NCH2)(N(CH3)2)* → Mo(N(CH3)2)* + CH3NCH2*", "rev-vdW-DF2": [0.54, 0.98, 2.6, 4.5, 5.8], "r²SCAN+rVV10": [0.56, 1.04, 2.1, 4.0, 5.3], "optB88-vdW": [0.53, 0.95, 2.9, 4.7, 6.0], "RPBE": [0.47, 0.94, 3.2, 4.9, 6.1], "bonds_at_the_saddle": "Mo–N 2.92 Å", "log10_prefactor": 13.1}, {"step": "Mo(N(CH3)2)* → Mo* + N(CH3)2*", "rev-vdW-DF2": [-0.13, 0.48, 7.9, 8.7, 9.4], "r²SCAN+rVV10": [-0.15, 0.46, 8.1, 9.0, 9.5], "optB88-vdW": [-0.12, 0.48, 7.9, 8.7, 9.3], "RPBE": [-0.07, 0.55, 7.1, 8.1, 8.8], "bonds_at_the_saddle": "Mo–N 2.54 Å", "log10_prefactor": 13.0}, {"step": "N(CH3)2* → CH3NCH2* + H*", "times": "3", "rev-vdW-DF2": [-0.8, 0.67, 7.1, 8.1, 8.8], "r²SCAN+rVV10": [-0.91, 0.65, 7.3, 8.3, 8.9], "optB88-vdW": [-0.7, 0.78, 5.9, 7.1, 8.0], "RPBE": [-0.68, 0.76, 6.1, 7.3, 8.1], "bonds_at_the_saddle": "C–H 1.40 Å", "log10_prefactor": 14.0}, {"step": "CH3NCH2* → CH3NCH* + H*", "times": "4", "rev-vdW-DF2": [-0.65, 0.35, 10.7, 11.2, 11.5], "r²SCAN+rVV10": [-0.75, 0.35, 10.7, 11.2, 11.5], "optB88-vdW": [-0.62, 0.38, 10.4, 10.9, 11.3], "RPBE": [-0.59, 0.38, 10.4, 10.9, 11.3], "bonds_at_the_saddle": "C–H 1.55 Å", "log10_prefactor": 14.3}, {"step": "CH3NCH* → CH3N* + CH*", "times": "4", "rev-vdW-DF2": [-1.0, 0.79, 5.2, 6.6, 7.6], "r²SCAN+rVV10": [-1.09, 0.85, 4.6, 6.1, 7.2], "optB88-vdW": [-1.04, 0.75, 5.6, 7.0, 7.9], "RPBE": [-1.05, 0.79, 5.2, 6.6, 7.6], "bonds_at_the_saddle": "C–N 1.96 Å", "log10_prefactor": 13.5}, {"step": "CH3N* → CH2N* + H*", "times": "4", "rev-vdW-DF2": [-0.17, 0.48, 8.4, 9.0, 9.5], "r²SCAN+rVV10": [-0.22, 0.47, 8.4, 9.0, 9.5], "optB88-vdW": [-0.12, 0.54, 7.6, 8.4, 9.0], "RPBE": [-0.05, 0.58, 7.2, 8.1, 8.7], "bonds_at_the_saddle": "C–H 1.56 Å", "log10_prefactor": 13.2}, {"step": "CH2N* → HCN* + H*", "times": "4", "rev-vdW-DF2": [-0.71, 0.38, 10.4, 10.9, 11.2], "r²SCAN+rVV10": [-0.86, 0.31, 11.2, 11.5, 11.8], "optB88-vdW": [-0.62, 0.48, 9.3, 10.0, 10.5], "RPBE": [-0.59, 0.49, 9.3, 9.9, 10.4], "bonds_at_the_saddle": "C–H 1.35 Å", "log10_prefactor": 14.2}, {"step": "HCN* → CN* + H*", "times": "4", "rev-vdW-DF2": [-0.12, 1.12, 2.9, 4.8, 6.1], "r²SCAN+rVV10": [-0.18, 1.14, 2.7, 4.6, 5.9], "optB88-vdW": [-0.11, 1.14, 2.7, 4.6, 5.9], "RPBE": [-0.08, 1.16, 2.5, 4.4, 5.8], "bonds_at_the_saddle": "C–H 1.65 Å", "log10_prefactor": 14.6}, {"step": "CN* → C* + N*", "times": "4", "rev-vdW-DF2": [-0.51, 1.45, -1.8, 0.8, 2.7], "r²SCAN+rVV10": [-0.58, 1.51, -2.5, 0.3, 2.2], "optB88-vdW": [-0.52, 1.43, -1.6, 1.0, 2.8], "RPBE": [-0.43, 1.41, -1.4, 1.2, 3.0], "bonds_at_the_saddle": "C–N 1.88 Å", "log10_prefactor": 13.6}, {"step": "C* + H* → CH*", "times": "4", "rev-vdW-DF2": [0.01, 1.12, 1.5, 3.6, 5.0], "r²SCAN+rVV10": [0.03, 1.21, 0.5, 2.7, 4.3], "optB88-vdW": [-0.04, 1.13, 1.4, 3.5, 4.9], "RPBE": [-0.16, 1.08, 1.9, 3.9, 5.3], "bonds_at_the_saddle": "C–H 1.53 Å", "log10_prefactor": 13.4}, {"step": "CH* + H* → CH2*", "times": "8", "rev-vdW-DF2": [0.77, 0.94, 3.1, 4.8, 6.1], "r²SCAN+rVV10": [0.85, 1.01, 2.4, 4.3, 5.6], "optB88-vdW": [0.77, 0.97, 2.8, 4.6, 5.9], "RPBE": [0.75, 0.93, 3.2, 4.9, 6.2], "bonds_at_the_saddle": "C–H 1.51 Å", "log10_prefactor": 13.1}, {"step": "CH2* + H* → CH3*", "times": "8", "rev-vdW-DF2": [0.24, 0.89, 3.0, 4.7, 5.9], "r²SCAN+rVV10": [0.32, 1.0, 1.8, 3.7, 5.0], "optB88-vdW": [0.21, 0.9, 2.9, 4.6, 5.8], "RPBE": [0.2, 0.89, 3.0, 4.7, 5.9], "bonds_at_the_saddle": "C–H 1.59 Å", "log10_prefactor": 12.5}, {"step": "CH3* + H* → CH4*", "times": "8", "rev-vdW-DF2": [0.81, 1.49, -2.4, 0.4, 2.4], "r²SCAN+rVV10": [0.96, 1.61, -3.6, -0.6, 1.6], "optB88-vdW": [0.68, 1.48, -2.3, 0.5, 2.5], "RPBE": [0.33, 1.39, -1.3, 1.3, 3.2], "bonds_at_the_saddle": "C–H 1.37 Å", "log10_prefactor": 13.6}, {"step": "CH4* → CH4(g)", "times": "8", "rev-vdW-DF2": [0.12, 0.12, 11.2, 11.2, 11.2], "r²SCAN+rVV10": [0.16, 0.16, 10.8, 10.9, 10.9], "optB88-vdW": [0.16, 0.16, 10.8, 10.9, 11.0], "RPBE": [-0.08, 0.0, 13.0, 13.0, 12.7], "log10_prefactor": 12.3}, {"step": "Mo* → Mo(s)", "reaction_energy_eV": {"rev-vdW-DF2": -1.12, "r²SCAN+rVV10": -1.18, "optB88-vdW": -1.03, "RPBE": -0.99}}]}, {"dose": "NH3", "sum": "8/3 NH3(g) + 4 N* → 10/3 N2(g) + 8 H*", "steps": [{"step": "NH3(g) → NH3*", "times": "8/3", "rev-vdW-DF2": [-1.12, 0.0, 5.3, 5.2, 5.2], "r²SCAN+rVV10": [-1.21, 0.0, 5.3, 5.2, 5.2], "optB88-vdW": [-1.12, 0.0, 5.3, 5.2, 5.2], "RPBE": [-0.67, 0.0, 5.3, 5.2, 5.2]}, {"step": "NH3* + N* → NH2* + NH*", "times": "8/3", "rev-vdW-DF2": [-0.63, 0.58, 7.3, 8.1, 8.7], "r²SCAN+rVV10": [-0.65, 0.62, 7.0, 7.8, 8.4], "optB88-vdW": [-0.62, 0.6, 7.1, 7.9, 8.5], "RPBE": [-0.45, 0.7, 6.1, 7.1, 7.8], "bonds_at_the_saddle": "N–H 1.22 Å, N–H 1.45 Å", "log10_prefactor": 13.2}, {"step": "NH2* → NH* + H*", "times": "8/3", "rev-vdW-DF2": [-0.92, 0.52, 9.3, 10.0, 10.5], "r²SCAN+rVV10": [-1.03, 0.5, 9.5, 10.1, 10.6], "optB88-vdW": [-0.89, 0.59, 8.5, 9.3, 9.9], "RPBE": [-0.81, 0.62, 8.2, 9.1, 9.7], "bonds_at_the_saddle": "N–H 1.27 Å", "log10_prefactor": 14.5}, {"step": "NH* → H* + N*", "times": "16/3", "rev-vdW-DF2": [-0.2, 1.16, 2.6, 4.5, 5.9], "r²SCAN+rVV10": [-0.25, 1.21, 2.1, 4.1, 5.5], "optB88-vdW": [-0.2, 1.22, 2.0, 4.0, 5.4], "RPBE": [-0.2, 1.19, 2.4, 4.3, 5.7], "bonds_at_the_saddle": "N–H 1.30 Å", "log10_prefactor": 14.8}, {"step": "2 N* → N2*", "times": "10/3", "rev-vdW-DF2": [1.97, 2.59, -13.7, -8.9, -5.6], "r²SCAN+rVV10": [2.1, 2.78, -15.8, -10.7, -7.0], "optB88-vdW": [2.07, 2.63, -14.1, -9.3, -5.8], "RPBE": [2.01, 2.6, -13.8, -9.0, -5.6], "bonds_at_the_saddle": "N–N 1.82 Å", "log10_prefactor": 13.8}, {"step": "N2* → N2(g)", "times": "10/3", "rev-vdW-DF2": [1.61, 1.61, -0.6, 2.4, 4.4], "r²SCAN+rVV10": [1.8, 1.8, -2.6, 0.7, 3.0], "optB88-vdW": [1.5, 1.5, 0.6, 3.3, 5.2], "RPBE": [0.78, 0.78, 8.3, 9.7, 10.6], "log10_prefactor": 16.5}]}]}, "competing_reactions": {"fastest_steps_of_each_reactant_and_ligand": {"Mo(N(CH3)2)4*": [{"step": "Mo(N(CH3)2)4* → Mo(N(CH3)2)3* + N(CH3)2*", "values": "as above"}, {"step": "Mo(N(CH3)2)4* → Mo(CH3NCH2)(N(CH3)2)3* + H*", "rev-vdW-DF2": [-1.2, 0.39, 10.0, 10.6, 10.9], "r²SCAN+rVV10": [-1.3, 0.44, 9.6, 10.2, 10.6], "optB88-vdW": [-1.07, 0.45, 9.4, 10.0, 10.5], "RPBE": [-1.12, 0.21, 11.9, 12.1, 12.3], "bonds_at_the_saddle": "C–H 1.51 Å", "log10_prefactor": 14.0}, {"step": "Mo(N(CH3)2)4* + H* → Mo(N(CH3)2)3* + HN(CH3)2*", "rev-vdW-DF2": [-0.8, 1.39, -1.6, 1.0, 2.8], "r²SCAN+rVV10": [-0.75, 1.47, -2.4, 0.3, 2.2], "optB88-vdW": [-0.86, 1.42, -2.0, 0.6, 2.5], "RPBE": [-1.62, 1.33, -1.0, 1.5, 3.2], "bonds_at_the_saddle": "Mo–N 2.28 Å, N–H 1.35 Å", "log10_prefactor": 13.2}, {"step": "Mo(N(CH3)2)4* → Mo(N(CH3)2)4(g)", "rev-vdW-DF2": [4.01, 4.01, -20.4, -13.1, -7.9], "r²SCAN+rVV10": [4.4, 4.4, -24.6, -16.5, -10.9], "optB88-vdW": [3.98, 3.98, -20.1, -12.8, -7.7], "RPBE": [0.48, 0.48, 13.0, 13.1, 13.1], "log10_prefactor": 22.2}], "NH3*": [{"step": "NH3* + N* → NH2* + NH*", "values": "as above"}, {"step": "NH3* → NH2* + H*", "rev-vdW-DF2": [-0.83, 0.76, 5.8, 6.9, 7.7], "r²SCAN+rVV10": [-0.9, 0.78, 5.7, 6.8, 7.6], "optB88-vdW": [-0.82, 0.82, 5.2, 6.4, 7.3], "RPBE": [-0.65, 0.92, 4.1, 5.5, 6.5], "bonds_at_the_saddle": "N–H 1.33 Å", "log10_prefactor": 13.6}, {"step": "N(CH3)2* + NH3* → HN(CH3)2* + NH2*", "rev-vdW-DF2": [-0.08, 0.8, 5.0, 6.3, 7.2], "r²SCAN+rVV10": [-0.08, 0.85, 4.5, 5.8, 6.8], "optB88-vdW": [-0.1, 0.78, 5.2, 6.4, 7.3], "RPBE": [-0.17, 0.73, 5.7, 6.9, 7.7], "bonds_at_the_saddle": "N–H 1.29 Å, N–H 1.31 Å", "log10_prefactor": 13.3}, {"step": "NH3* → NH3(g)", "rev-vdW-DF2": [1.12, 1.12, 4.3, 6.2, 7.5], "r²SCAN+rVV10": [1.21, 1.21, 3.3, 5.4, 6.8], "optB88-vdW": [1.12, 1.12, 4.3, 6.2, 7.4], "RPBE": [0.67, 0.67, 9.1, 10.2, 10.8], "log10_prefactor": 16.0}], "N(CH3)2*": [{"step": "N(CH3)2* → CH3NCH2* + H*", "values": "as above"}, {"step": "N(CH3)2* + NH3* → HN(CH3)2* + NH2*", "values": "as above"}]}, "the_precursor_alone": {"about": "One dose and purge of the precursor on the clean face at 400 °C, in rev-vdW-DF2's simulation.", "gases_given_off_less_taken_up_per_nm2": {"H2(g)": 12, "Mo(N(CH3)2)4(g)": -1.0, "N2(g)": 0.11}, "left_on_each_nm2": {"N*": 3.9, "C2*": 3.8, "C*": 0.65}, "one_of_its_routes": "Mo(N(CH3)2)4(g) → Mo(s) + 12 H2(g) + 4 C2* + 4 N*", "steps": [{"step": "Mo(N(CH3)2)4(g) → Mo(N(CH3)2)4*", "values": "as above"}, {"step": "Mo(N(CH3)2)4* → Mo(N(CH3)2)3* + N(CH3)2*", "values": "as above"}, {"step": "Mo(N(CH3)2)3* → Mo(N(CH3)2)2* + N(CH3)2*", "values": "as above"}, {"step": "Mo(N(CH3)2)2* → Mo(CH3NCH2)(N(CH3)2)* + H*", "values": "as above"}, {"step": "Mo(CH3NCH2)(N(CH3)2)* → Mo(N(CH3)2)* + CH3NCH2*", "values": "as above"}, {"step": "Mo(N(CH3)2)* → Mo* + N(CH3)2*", "values": "as above"}, {"step": "N(CH3)2* → CH3NCH2* + H*", "times": "3", "values": "as above"}, {"step": "CH3NCH2* → CH3NCH* + H*", "times": "4", "values": "as above"}, {"step": "CH3NCH* → CH3N* + CH*", "times": "4", "values": "as above"}, {"step": "CH3N* → CH2N* + H*", "times": "4", "values": "as above"}, {"step": "CH2N* → HCN* + H*", "times": "4", "values": "as above"}, {"step": "HCN* → CN* + H*", "times": "4", "values": "as above"}, {"step": "CN* → C* + N*", "times": "4", "values": "as above"}, {"step": "CH* → C* + H*", "times": "4", "rev-vdW-DF2": [-0.01, 1.11, 2.3, 4.2, 5.5], "r²SCAN+rVV10": [-0.03, 1.18, 1.5, 3.5, 4.9], "optB88-vdW": [0.04, 1.17, 1.6, 3.6, 5.0], "RPBE": [0.16, 1.24, 0.9, 3.0, 4.5], "bonds_at_the_saddle": "C–H 1.53 Å", "log10_prefactor": 13.9}, {"step": "2 C* → C2*", "times": "4", "rev-vdW-DF2": [-0.13, 1.65, -4.3, -1.3, 0.9], "r²SCAN+rVV10": [-0.1, 1.72, -5.0, -1.9, 0.4], "optB88-vdW": [-0.21, 1.57, -3.5, -0.6, 1.4], "RPBE": [-0.35, 1.39, -1.5, 1.1, 2.8], "bonds_at_the_saddle": "C–C 2.06 Å", "log10_prefactor": 13.2}, {"step": "2 H* → H2*, with no saddle by assumption", "times": "12", "note": "Many starts of H2* fell apart as they relaxed on the learned potential PET-MAD, so the simulation lets it split and rejoin with no saddle, beside any path that has one. DFT didn't test that.", "reaction_energy_eV": {"rev-vdW-DF2": 1.01, "r²SCAN+rVV10": 1.13, "optB88-vdW": 0.99, "RPBE": 0.95}}, {"step": "H2* → H2(g)", "times": "12", "rev-vdW-DF2": [0.4, 0.4, 10.5, 11.1, 11.6], "r²SCAN+rVV10": [0.49, 0.49, 9.5, 10.3, 10.9], "optB88-vdW": [0.35, 0.35, 11.0, 11.6, 11.9], "RPBE": [0.21, 0.21, 12.6, 12.8, 13.0], "log10_prefactor": 14.7}, {"step": "Mo* → Mo(s)", "values": "as above"}]}, "by_thermodynamics": {"about": "Each reactant's most favourable overall reaction by itself or with the film, whatever its rate, among the calculated solids and this network's gases, by rev-vdW-DF2's free energy at 300 °C.", "Mo(N(CH3)2)4": {"reaction": "23 Mo(s) + Mo(N(CH3)2)4(g) → 8 Mo2C(s) + 4 Mo2N(s) + 12 H2(g)", "electronic energy, and free energy at 200, 300 and 400 °C with each gas at 1 bar, in eV": {"rev-vdW-DF2": [-6.61, -15.47, -16.73, -18.03], "r²SCAN+rVV10": [-4.98, -13.84, -15.09, -16.4], "optB88-vdW": [-6.14, -14.99, -16.25, -17.55], "RPBE": [-2.38, -11.24, -12.49, -13.79]}, "agreement": "The functionals agree on the sign at 300 °C, where they differ by up to 4.24 eV, or 28% of its mean size."}, "NH3": {"reaction": "2 Mo(s) + NH3(g) → Mo2N(s) + 3/2 H2(g)", "electronic energy, and free energy at 200, 300 and 400 °C with each gas at 1 bar, in eV": {"rev-vdW-DF2": [-0.29, -0.78, -0.82, -0.86], "r²SCAN+rVV10": [-0.12, -0.61, -0.64, -0.69], "optB88-vdW": [-0.35, -0.84, -0.88, -0.92], "RPBE": [0.37, -0.12, -0.16, -0.2]}, "agreement": "The functionals agree on the sign at 300 °C, where they differ by up to 0.72 eV, or 115% of its mean size."}}, "decomposition_in_the_gas": {"method": "Single points in Gaussian bases in our DFT code, on PBE0-D3(BJ) structures, for the single steps that a search with the learned potential OrbMol-v2 found likeliest. Saddles have transition-state theory's rates, and bonds that break without one a ceiling, from rejoining at every collision. The rates are for 10 Pa of the vapour in 100 Pa of N2, and are forward ones alone, so less is lost where the products rejoin. Surfaces, chains and routes of several steps aren't counted, and can be far faster. Against 5 measured rates of silanes' and aluminium alkyls' eliminations at high pressure, the rates were off by a mean factor of 18.1 in ωB97M-V, 19.8 in PBE0-D3(BJ) and 86.0 in r²SCAN-D4. As free-energy barriers, in ωB97M-V, 8 differences between them of over 0.2 eV (0.68 on average) were 29% off, and 100% had the right sign. So ωB97M-V missed our pass mark (tenfold, with differences under 50% off and 85% right in sign). No transition metal's rate was checked, nor the slowing at low pressure. These rates aren't in the simulation.", "Mo(N(CH3)2)4": {"fastest_at_400_°C": "Mo(N(CH3)2)4 → Mo(N(CH3)2)3(CH3N) + CH3", "log10 of a ceiling on the calculated channels' forward rate per second at 200, 300 and 400 °C": {"ωB97M-V": [-1.0, 2.5, 5.1], "PBE0-D3(BJ)": [0.7, 4.1, 6.2], "r²SCAN-D4": [4.8, 6.6, 6.8], "ωB97M(2)": [0.7, 4.1, 6.2]}}, "NH3": {"fastest_at_400_°C": "NH3 → NH2 + H", "log10 of a ceiling on the calculated channels' forward rate per second at 200, 300 and 400 °C": {"ωB97M-V": [-38.2, -29.6, -23.6], "PBE0-D3(BJ)": [-36.8, -28.6, -22.7], "r²SCAN-D4": [-36.3, -28.1, -22.3], "ωB97M(2)": [-38.4, -29.8, -23.8], "CCSD(T)": [-37.9, -29.4, -23.5]}}}}, "simulated_growth": {"about": "Simulated every 25 °C. Growth is the metal's atoms a nm² in the last cycle, and counts from 0.15. It's unlimited, as in chemical vapour deposition, if it's over 30 or if a dose of the precursor by itself still deposits over a quarter as much after 200 to 1,900 s of it, on the shared steps, which lack any traps or routes that this cycle's add. That deposit may then still be changing, by tenfold or more. What one reactant deposits otherwise is named at about that share, and etching is a net loss of the metal. Such rates assume an endless supply of gas. Self-limited growth needn't be saturated, since the cycle may clear the residues that stop a reactant by itself. A window is where growth is self-limited, the metal's share of the deposit is within 9 at.% of the film's, the precursor doesn't go on depositing with its residues, and no foreign solid is named. One is named only if it's favoured at the end of every dose (in unlimited growth, of the precursor's), among the elements and the incomplete set of compounds, nearly all binary, that were calculated. The face also has to hold over one atom a nm² of each of its foreign elements, even if only in whole ligands, so a solid may be favoured within a window too. Of several, the one that gains most for each of its atoms is named, though another may be more stable. All four functionals put every checked deposition from a halide, a carbonyl or RuO4 too far uphill, by about half of its enthalpy's mean size, so a lack of growth, or etching, may be false even where they agree.", "doubt": "The precursor's carbon has no sink in the model's main runs, so any that stays shuts the face, and limits the growth by assumption. A lack of deposition by the precursor alone, or a window's upper end, is therefore no sign that it's stable. In the other limit, if its carbon can also become graphite with no barrier, which may be too easy, the precursor alone first goes on depositing at 525 °C in rev-vdW-DF2. Only bare C atoms and chains become graphite, so any other fragments can jam the face, and delay that by over 100 K. Near or below the simulated amounts of C*, DFT's layers rebuild the face or react, so their saturation is unsure, and a real face may go on reacting.", "rev-vdW-DF2": {"outcomes": {"50 to 350 °C": "no growth of Mo, with solid C favoured", "375 to 650 °C": "no growth of Mo, with solid MoC favoured"}, "°C": [100, 150, 200, 250, 300, 350, 400], "Mo in a cycle": [0, 0, 0, 0, 0, 0, 0], "Mo from the precursor alone, with no sink for its carbon": [0, 0, 0, 0, 0, 0, 0], "Mo from the precursor alone, if its residues can form solids, and its carbon graphite, with no barrier": [0.0064, 0, 0, 0, 0, 0, 0], "C left in broken ligands by its first dose": [9.6, 9.5, 8.9, 8.9, 8.8, 8.6, 8.3], "at_400_°C_where_the_cycles_give_no_growth": {"left_on_each_nm2": {"N*": 8.7, "C2*": 3.9, "CN*": 2.6, "C*": 0.95}}}, "r²SCAN+rVV10": {"outcomes": {"50 °C": "no growth of Mo, with solid MoC favoured", "75 to 375 °C": "no growth of Mo, with solid C favoured", "400 to 650 °C": "no growth of Mo, with solid MoC favoured"}, "°C": [100, 150, 200, 250, 300, 350, 400], "Mo in a cycle": [0, 0, 0, 0, 0, 0, 0], "Mo from the precursor alone, with no sink for its carbon": [0, 0, 0, 0, 0, 0, 0], "Mo from the precursor alone, if its residues can form solids, and its carbon graphite, with no barrier": [0, 0, 0, 0, 0, 0, 0], "C left in broken ligands by its first dose": [8.2, 11, 9.1, 8.9, 8.9, 8.8, 8.7], "at_400_°C_where_the_cycles_give_no_growth": {"left_on_each_nm2": {"N*": 10, "CN*": 6.2, "C2*": 0.79, "C*": 0.15}, "most_limiting_step": "The face is still slowly filling with N, of which the doses remove less than they bring."}}, "optB88-vdW": {"outcomes": {"50 to 525 °C": "no growth of Mo, with solid C favoured", "550 to 625 °C": "no growth of Mo, with solid MoC favoured", "650 °C": "self-limited growth, with solid MoC favoured"}, "°C": [100, 150, 200, 250, 300, 350, 400], "Mo in a cycle": [0, 0, 0, 0, 0, 0, 0.013], "Mo from the precursor alone, with no sink for its carbon": [0, 0, 0, 0, 0, 0, 0], "Mo from the precursor alone, if its residues can form solids, and its carbon graphite, with no barrier": [0.027, 0, 0, 0, 0, 0, 0], "C left in broken ligands by its first dose": [10, 9.2, 8.9, 8.9, 8.8, 8.6, 8.1], "at_400_°C_where_the_cycles_give_no_growth": {"left_on_each_nm2": {"N*": 8.1, "C2*": 4.9, "C*": 1.4, "CN*": 1.3}}}, "RPBE": {"outcomes": {"50 to 650 °C": "no growth of Mo, with solid Mo2C favoured"}, "°C": [100, 150, 200, 250, 300, 350, 400], "Mo in a cycle": [0, 0, 0, 0, 0, 0, 0], "Mo from the precursor alone, with no sink for its carbon": [0, 0, 0, 0, 0, 0, 0], "Mo from the precursor alone, if its residues can form solids, and its carbon graphite, with no barrier": [0, 0, 0, 0, 0, 0, 0], "C left in broken ligands by its first dose": [2.9, 2.5, 2.5, 2.6, 2.0, 1.5, 1.1], "at_400_°C_where_the_cycles_give_no_growth": {"left_on_each_nm2": {"N*": 7.8, "CN*": 1.3, "C2*": 0.93, "C*": 0.18}, "most_limiting_step": "The face is still slowly filling with C, of which the doses remove less than they bring."}}, "rev-vdW-DF2, if every adsorbate crowds every other": {"50 °C": "no growth of Mo, with solid MoC favoured", "75 to 375 °C": "no growth of Mo, with solid C favoured", "400 °C": "no growth of Mo, with solid MoN favoured", "425 to 475 °C": "no growth of Mo, with solid Mo2N favoured", "500 °C": "no growth of Mo", "525 to 550 °C": "no growth of Mo, with solid MoC favoured", "575 to 650 °C": "self-limited growth, with solid MoC favoured"}}, "one_simulated_cycle": {"about": "Cycle 100 of rev-vdW-DF2's simulation at 400 °C, on each nm². Only the largest amounts are given.", "doses": [{"dose": "Mo(N(CH3)2)4", "gases_given_off_less_taken_up": {"N2(g)": 0.2, "H2(g)": 0.051}, "left_after_its_purge": {"N*": 8.4, "C2*": 4.0, "CN*": 2.5, "C*": 1.1}}, {"dose": "NH3", "gases_given_off_less_taken_up": {"H2(g)": 2.5, "NH3(g)": -1.7, "N2(g)": 0.63, "HCN(g)": 0.033}, "left_after_its_purge": {"N*": 8.7, "C2*": 3.9, "CN*": 2.6, "C*": 0.95}}]}, "simulated_window_up_to_400_°C": {"rev-vdW-DF2": "none", "r²SCAN+rVV10": "none", "optB88-vdW": "none", "RPBE": "none", "agreement": "No functional has one.", "rev-vdW-DF2, if every adsorbate crowds every other": "none"}}